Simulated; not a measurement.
{"material": "amorphous Si₅₅N₃₈O₇ at 2.349 g/cm³", "family": "covalent amorphous films", "design": {"base": "Si", "second": "N", "second_percent": 38, "third": "O", "third_percent": 7, "fourth": null, "fourth_percent": 0, "packing": 85}, "nominal_atomic_percent": {"N": 38.0, "O": 7.0, "Si": 55.0}, "method": "One cell of this glass, which learned potentials quenched from the melt and DFT then relaxed. One cell's values scatter about the glass's. Springs hindered gas molecules from forming while it was hot, and where there is Si they also hinder any O from bonding to C or H. The density is an input. So fast a quench leaves far more dangling bonds than a real film has, and the composition may really crystallise or unmix. VASP then calculated the cells in r²SCAN+rVV10 at one k-point, without spin. A cell counts as relaxed if no force is over 0.15 eV/Å. A learned potential proposes how the ions follow a strain or a field, and directions in which it slides are pinned. That can leave one cell's modulus a fifth too high. The moduli are Voigt's averages, an upper bound. Neighbours are counted within 0.4 Å of the sum of their covalent radii but not across four-membered rings, and their means are over the atoms other than hydrogen. The mean bond length averages each kind of bond's median, and leaves out bonds to hydrogen. The formation energy is from the elements' crystals and molecules, whose runs had their own cutoff and k-meshes, with no correction. The electrons' responses are plain r²SCAN's. The spectrum is of independent electrons on a finer mesh, with the empty bands raised by HSE06's shift. The index is at 633 nm, from ε∞ in a finite field, with that spectrum's dispersion. A defect's absorption can pull a cell's index below √ε∞.", "check_against_measurements": {"summary": "Against measurements on deposited films, at their measured densities, this method's mean error, and its root-mean-square error in a change, were: Young's modulus 15% high and 31% (9 cases, and 4 with no value); index 31% high and 76% (10 cases, and 7 with no value); dielectric constant κ 4% low and 23% (13 cases, and 1 with no value). Over amorphous materials of all sorts, they were 1% high and 2% for 50 bond lengths, and 1% high and 13% for 53 coordination numbers. The index did no better than predicting no change. No formation energy or thermal conductivity was compared.", "properties": {"Young's modulus": {"bar": "missed, with an error in a change of 31%, against a bar of 22% and 143% for predicting no change", "least_change_taken_as_resolved": "37%"}, "dielectric constant κ": {"bar": "missed, with an error in a change of 23%, against a bar of 15% and 40% for predicting no change", "least_change_taken_as_resolved": "27%"}, "mean bond length": {"bar": "missed, with an error in a change of 2.7% among films, against a bar of 2% and 22% for predicting no change", "least_change_taken_as_resolved": "4%"}, "mean coordination number": {"bar": "missed, with an error in a change of 13% (15% among films), against a bar of 10% and 69% for predicting no change", "least_change_taken_as_resolved": "17%"}}, "failed": {"refractive index": "an error in a change of 76%, against a bar of 3.5% and 18% for predicting no change"}}, "atoms_in_the_cell": {"N": 38, "O": 7, "Si": 55}, "density_g_per_cm3": 2.349, "youngs_modulus_gpa": 134.358, "mean_coordination": 3.36, "mean_bond_length_angstrom": 1.895, "formation_energy_ev_per_atom": -0.853, "pressure_gpa": -4.918, "bulk_modulus_gpa": 77.535, "shear_modulus_gpa": 55.465, "hse06_gap_between_levels_at_gamma_ev": 0.52, "failures": ["It gave no response to a field. Its ε∞ was very uneven or far too large, as a level in the gap can make it, and is left out."], "structure_from_the_learned_potential": {"cubic_cell_side_angstrom": 11.566, "positions_angstrom": {"N": [[6.858, 2.595, 0.663], [3.107, 1.06, 4.201], [5.791, 11.342, 3.734], [6.859, 0.958, 9.993], [10.156, 11.183, 3.866], [7.631, 9.877, 10.206], [3.634, 6.714, 0.908], [8.032, 0.697, 5.353], [9.095, 8.582, 8.176], [5.003, 5.634, 3.161], [6.99, 2.223, 7.565], [6.453, 11.236, 0.887], [1.28, 10.214, 3.26], [8.135, 6.825, 2.007], [5.922, 3.571, 9.849], [7.948, 1.103, 2.655], [0.753, 0.118, 5.611], [4.505, 3.999, 0.785], [3.284, 7.962, 3.451], [4.464, 6.845, 5.761], [5.529, 2.602, 3.301], [7.186, 6.777, 6.282], [8.567, 11.361, 7.834], [10.645, 8.566, 3.2], [5.281, 5.65, 8.129], [6.285, 8.027, 3.963], [7.48, 4.132, 3.049], [6.275, 5.607, 0.39], [8.766, 9.139, 5.414], [8.296, 7.114, 10.504], [5.343, 1.184, 5.757], [6.607, 8.382, 0.873], [8.023, 9.776, 2.782], [6.317, 9.84, 6.206], [6.14, 8.281, 8.7], [5.854, 4.236, 5.628], [0.486, 1.459, 3.181], [4.258, 3.09, 7.553]], "O": [[2.467, 3.173, 10.903], [1.293, 7.995, 1.555], [0.128, 9.732, 0.639], [10.979, 7.537, 11.079], [2.674, 2.206, 1.783], [4.508, 1.434, 0.018], [2.02, 8.003, 10.655]], "Si": [[5.63, 2.67, 6.587], [0.035, 7.474, 4.407], [5.724, 5.824, 6.463], [7.139, 8.393, 5.506], [7.421, 6.862, 0.409], [8.395, 1.345, 6.914], [10.161, 7.084, 7.999], [11.173, 3.886, 5.343], [2.619, 3.031, 6.85], [9.338, 3.402, 9.426], [2.607, 4.58, 9.972], [4.627, 4.208, 8.84], [1.212, 4.531, 8.129], [2.071, 8.983, 4.351], [8.708, 5.817, 6.637], [10.791, 4.376, 10.902], [6.019, 3.958, 11.513], [7.064, 2.575, 2.382], [6.133, 1.152, 11.541], [2.449, 0.675, 5.842], [0.704, 8.323, 11.532], [3.297, 7.574, 6.957], [2.714, 9.854, 6.536], [6.452, 11.426, 5.369], [2.526, 6.982, 2.214], [9.362, 9.879, 7.024], [9.077, 1.004, 3.961], [9.976, 6.466, 10.238], [4.758, 7.196, 8.801], [5.666, 9.818, 7.853], [4.725, 7.169, 4.082], [8.743, 5.362, 2.786], [9.969, 5.812, 4.743], [9.433, 9.63, 3.859], [0.958, 5.564, 3.161], [4.824, 1.221, 4.09], [4.815, 5.554, 1.407], [3.5, 2.665, 0.493], [3.21, 6.779, 10.739], [7.291, 11.161, 9.036], [7.799, 8.33, 9.333], [0.902, 6.632, 7.003], [7.157, 2.523, 9.252], [10.691, 4.378, 1.825], [0.303, 10.162, 6.477], [7.237, 8.228, 2.543], [7.025, 11.223, 2.552], [6.917, 9.83, 0.124], [1.883, 4.012, 4.723], [0.294, 11.518, 3.957], [10.718, 2.595, 3.456], [0.303, 9.28, 2.236], [2.074, 2.134, 3.289], [9.684, 3.367, 7.121], [5.9, 4.233, 3.883]]}}, "structure_relaxed_by_dft": {"cubic_cell_side_angstrom": 11.566, "positions_angstrom": {"N": [[6.851, 2.596, 0.654], [3.126, 1.071, 4.195], [5.806, 11.36, 3.712], [6.858, 0.957, 9.975], [10.162, 11.178, 3.875], [7.631, 9.879, 10.186], [3.617, 6.723, 0.941], [8.042, 0.708, 5.336], [9.087, 8.556, 8.17], [4.991, 5.63, 3.175], [7.01, 2.208, 7.558], [6.452, 11.244, 0.868], [1.262, 10.207, 3.293], [8.121, 6.827, 2.004], [5.927, 3.563, 9.849], [7.964, 1.111, 2.636], [0.802, 0.121, 5.63], [4.504, 3.999, 0.792], [3.22, 7.927, 3.522], [4.456, 6.822, 5.781], [5.537, 2.606, 3.29], [7.173, 6.795, 6.279], [8.546, 11.335, 7.81], [10.626, 8.552, 3.171], [5.31, 5.645, 8.134], [6.268, 8.026, 3.963], [7.473, 4.143, 3.038], [6.261, 5.613, 0.392], [8.773, 9.142, 5.411], [8.291, 7.124, 10.502], [5.367, 1.194, 5.736], [6.589, 8.393, 0.873], [8.023, 9.785, 2.778], [6.317, 9.865, 6.176], [6.092, 8.313, 8.679], [5.864, 4.23, 5.63], [0.489, 1.468, 3.212], [4.285, 3.086, 7.548]], "O": [[2.455, 3.191, 10.906], [1.264, 7.976, 1.567], [0.146, 9.745, 0.641], [10.962, 7.545, 11.083], [2.663, 2.2, 1.771], [4.503, 1.445, 11.564], [2.014, 8.003, 10.673]], "Si": [[5.654, 2.664, 6.581], [0.066, 7.402, 4.357], [5.721, 5.82, 6.466], [7.124, 8.422, 5.507], [7.402, 6.874, 0.404], [8.428, 1.322, 6.908], [10.168, 7.053, 7.984], [11.158, 3.938, 5.362], [2.645, 3.068, 6.853], [9.292, 3.508, 9.434], [2.629, 4.582, 9.957], [4.639, 4.211, 8.842], [1.197, 4.483, 8.144], [1.975, 8.968, 4.46], [8.686, 5.848, 6.601], [10.773, 4.365, 10.944], [6.014, 3.962, 11.509], [7.072, 2.582, 2.37], [6.132, 1.156, 11.524], [2.49, 0.697, 5.849], [0.692, 8.325, 11.539], [3.237, 7.509, 6.964], [2.958, 9.875, 6.656], [6.464, 11.429, 5.348], [2.49, 6.97, 2.25], [9.364, 9.86, 7.026], [9.084, 1.005, 3.954], [9.981, 6.468, 10.233], [4.743, 7.186, 8.801], [5.555, 9.861, 7.808], [4.701, 7.163, 4.103], [8.737, 5.37, 2.787], [9.951, 5.846, 4.731], [9.437, 9.618, 3.849], [0.934, 5.49, 3.106], [4.836, 1.226, 4.078], [4.802, 5.553, 1.421], [3.494, 2.676, 0.489], [3.196, 6.766, 10.761], [7.227, 11.139, 8.999], [7.77, 8.334, 9.318], [0.935, 6.487, 6.829], [7.166, 2.519, 9.248], [10.642, 4.334, 1.823], [0.513, 10.15, 6.474], [7.226, 8.235, 2.539], [7.033, 11.229, 2.53], [6.909, 9.833, 0.102], [1.87, 4.012, 4.704], [0.301, 11.521, 3.977], [10.716, 2.599, 3.486], [0.296, 9.29, 2.244], [2.083, 2.136, 3.288], [9.671, 3.381, 7.125], [5.897, 4.23, 3.882]]}}, "run_times": ["melt and quenches on learned NEPs in LAMMPS, and an anneal on PET-MAD-S 1.6, 6 runs (100 atoms): 2,202 to 4,108 s each on 4 vCPUs (AMD EPYC, Intel Xeon).", "r²SCAN+rVV10 relaxation in VASP, 6 runs (100 atoms): 453 to 861 s each on 16 vCPUs (AMD EPYC, Intel Xeon).", "r²SCAN response to a field in VASP, 3 runs (100 atoms): 1,033 to 2,479 s each on 16 vCPUs (AMD EPYC, Intel Xeon).", "r²SCAN response to a field in VASP (again, by damped steps, as the Born charges had missed their sum rule), 3 runs (100 atoms): 3,086 to 4,897 s each on 16 vCPUs (AMD EPYC, Intel Xeon).", "r²SCAN+rVV10 force constants in VASP, 3 runs (100 atoms): 529 to 1,440 s each on 16 vCPUs (AMD EPYC).", "r²SCAN+rVV10 elastic constants in VASP, 6 runs (100 atoms): 1,012 to 2,833 s each on 16 vCPUs (AMD EPYC).", "HSE06 levels in VASP, 4 runs (100 atoms): 105 to 225 s each on 16 vCPUs (AMD EPYC, Intel Xeon).", "r²SCAN optical spectrum in VASP, 4 runs (100 atoms): 471 to 912 s each on 16 vCPUs (AMD EPYC, Intel Xeon).", "r²SCAN response to a field in VASP, with no result: 2,130 s on 16 vCPUs (AMD EPYC)."]}